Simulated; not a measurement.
{"formula": "Rb2KNp2O7", "space_group": "P-1", "property": "orbital make-up of the electronic states", "method": {"name": "r²SCAN+U (U = 1 eV on Np), with Löwdin's projections of the states", "program": "dft", "known_error": "We haven't tested it with a U on an f shell, and without a U another choice of orbitals often changes a share by 10 to 60% of itself, and typically moves a centre by 0.1 eV, or by 0.3 for an early metal's d and 0.7 for a metal's p."}, "notes": ["The DFT code projects the states on free atoms' orbitals, made orthogonal by Löwdin's method, and our own script averages over energy, so counts and shares are approximate.", "A shell's centre is the mean energy of the middle 80% of its filled states, over all its element's atoms, and its marks are the means around their 10% and 90% points. Its count includes its share of the bonds, so a formally empty shell has one too.", "What a shell has below the lowest energy that is counted, as in the 2s bands of N, O and F, is left out, so its count can be short.", "Energies are from the valence-band top, and states are counted down to −12 eV, or −17 for Rb 4p and K 3p. A shell may have gaps between its marks, so its centre is a mean and needn't be a level. Weight in a distant band can pull a mark far out, and the centre too.", "The U lowers the filled states of the shell that it acts on and raises the empty ones, so these figures depend on its size.", "In reality the 5f states of Np are much changed by spin–orbit coupling and by correlation, which are left out, so their figures are only a rough guide.", "The shares of the highest filled and the lowest empty state are means over any states that are degenerate with them. Those within 0.3 eV can differ, since a flatter band nearby can outweigh that state.", "The rest of the states lies in shells that aren't named, such as most elements' outer s, or in no orbital, as between the atoms. Most metals' empty p shells aren't projected on, so their neighbours' counts and shares take in part of that weight.", "The d shell of Np is wide enough to take in part of the neighbours' states, so its weight in the filled states can be too high.", "These states are calculated without spin–orbit coupling, which would split Rb 4p.", "The remaining notes are on the crystal's structure and ground state.", "The ground state's moments on neptunium are the spins alone, without the orbital moments that spin–orbit coupling brings. The real moments on neptunium, and their order, may be quite different, or they may vanish.", "With spin–orbit coupling a gap in r²SCAN+U is usually too narrow, so it needn't be nearer the real one than the gap without.", "r²SCAN+U can choose the wrong magnetic order, or give one to a crystal that really has none.", "With a U, an order of the f orbitals can distort a crystal far more than it really does."], "caution": "The crystal's structure or ground state is in some doubt; see the notes after the results.", "values": {"filled_shells": {"Rb 4p": {"electrons_per_atom": 5.9, "centre_eV": -10.31, "lower_mark_eV": -10.5, "upper_mark_eV": -10.1}, "K 3p": {"electrons_per_atom": 6.0, "centre_eV": -12.8, "lower_mark_eV": -12.8, "upper_mark_eV": -12.8}, "Np 6d": {"electrons_per_atom": 1.6, "centre_eV": -3.85, "lower_mark_eV": -5.0, "upper_mark_eV": -2.7}, "Np 5f": {"electrons_per_atom": 3.6, "centre_eV": -1.97, "lower_mark_eV": -3.5, "upper_mark_eV": -0.4}, "O 2p": {"electrons_per_atom": 4.7, "centre_eV": -2.83, "lower_mark_eV": -4.3, "upper_mark_eV": -1.4}}, "shares_within_0.3_eV_of_the_valence_band_top_percent": {"Np 5f": 76, "O 2p": 21, "Np 6d": 1, "the rest": 2}, "shares_within_0.3_eV_of_the_conduction_band_bottom_percent": {"Np 5f": 87, "O 2p": 8, "Np 6d": 2, "the rest": 2}, "shares_of_the_highest_filled_state_percent": {"Np 5f": 70, "O 2p": 26, "the rest": 3}, "shares_of_the_lowest_empty_state_percent": {"Np 5f": 95, "O 2p": 3, "the rest": 3}}, "structure": {"cell": {"a": 6.109, "b": 6.112, "c": 11.646, "alpha": 89.85, "beta": 74.95, "gamma": 89.97}, "sites": [["Rb", "2i", 0.0597, 0.25, 0.38], ["Rb", "2i", 0.4405, 0.2495, 0.6192], ["K", "2i", 0.2505, 0.2505, 1], ["Np", "2i", 0.1558, 0.7503, 0.1878], ["Np", "2i", 0.3454, 0.7495, 0.8102], ["O", "2i", 0.0678, 0.7529, 0.3584], ["O", "2i", 0.1026, 0.9892, 0.8154], ["O", "2i", 0.1042, 0.511, 0.8155], ["O", "2i", 0.2471, 0.7484, 0.009], ["O", "2i", 0.417, 0.4903, 0.1845], ["O", "2i", 0.4184, 0.0125, 0.1845], ["O", "2i", 0.4327, 0.7496, 0.635]], "relaxed_in": "r²SCAN+U (U = 1 eV on Np)", "starting_structure": "a calculated one from the Alexandria database"}, "ground_state": {"method": "r²SCAN+U", "program": "dft", "energy_above_hull_meV_per_atom": 31, "magnetic_order": "antiferromagnetic"}, "notes_on_the_results": {"notes": ["The highest energy at which Rb 4p holds most of the states is −10.12 eV, and the next band begins 5.00 eV above that. The highest energy at which K 3p holds most of the states is −12.72 eV, and the next band begins 2.05 eV above that.", "The remaining notes are on the crystal's structure and ground state.", "The crystal's structure is within 0.1 Å of space group Cmcm.", "The crystal's relaxation began in space group I4/mmm with 12 atoms in the primitive cell, and didn't keep that symmetry.", "The electrons with a U may settle in several states, and this is the lowest that a search found in this cell."]}, "run_times": {"this_property": ["r²SCAN+U single point with density of states (24 atoms, 60 k-points, 450-point k-mesh for the density of states, spin-polarised): 12 min on 16 vCPUs (Intel Xeon)."]}}